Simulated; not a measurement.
{"series": "Responses to fields and strains: AlN with 2 In on cation sites and 2 X on cation sites, in a cell of 48 formula units, stress-free", "what_changes": "the element X", "about": "These values are gathered from the members' own records, and the series may have further members that aren't given here. A pair of members is compared in the methods that have both. The methods disagree on it if two put it in opposite orders, each by more than any stated margin, and it's otherwise too close to tell if one is within that margin. Signs are counted likewise. A percentage is null where the mean size is within the margin. Agreement between methods doesn't show that they're right.", "quantities": [{"quantity": "the wurtzite phase's static permittivity along c", "methods_and_checks": ["DFT, for one domain at 0 K, from structures that the learned potential PET-MAD proposed. Each functional has its own relaxations. Against measurements, the static permittivity of stress-free cells in r²SCAN+rVV10 had errors of −35 to +15% (9 values) in AlN and its alloys."], "members": [{"member": "Y", "r²SCAN+rVV10": 9.81, "r²SCAN": 9.84, "PBEsol": 10.49, "LDA": 10.21, "HSE06": 9.78}, {"member": "La", "r²SCAN+rVV10": 10.27, "r²SCAN": 10.3, "PBEsol": 10.99, "LDA": 10.71, "HSE06": 10.18}, {"member": "Lu", "r²SCAN+rVV10": 9.67, "r²SCAN": 9.7, "PBEsol": 10.34, "LDA": 10.06, "HSE06": 9.66}, {"member": "Gd", "r²SCAN+rVV10": 9.83, "r²SCAN": 9.86, "PBEsol": 10.5, "LDA": 10.22, "HSE06": 9.8}], "agreement": {"margin": 0.05, "all methods": {"on_each_member's_sign": {"agree": 4, "disagree": 0}, "on_each_pair's_order": {"agree": 5, "disagree": 0, "too_close_to_tell": 1}}, "r²SCAN against r²SCAN+rVV10": {"on_each_member's_sign": {"agree": 4, "disagree": 0}, "on_each_pair's_order": {"agree": 5, "disagree": 0, "too_close_to_tell": 1}, "mean_difference": 0.03, "mean_absolute_difference_as_percent_of_the_mean_size": 0.3, "mean_absolute_difference_in_changes_between_members_as_percent_of_their_mean_size": 0.0}, "PBEsol against r²SCAN+rVV10": {"on_each_member's_sign": {"agree": 4, "disagree": 0}, "on_each_pair's_order": {"agree": 5, "disagree": 0, "too_close_to_tell": 1}, "mean_difference": 0.685, "mean_absolute_difference_as_percent_of_the_mean_size": 6.9, "mean_absolute_difference_in_changes_between_members_as_percent_of_their_mean_size": 8.8}, "LDA against r²SCAN+rVV10": {"on_each_member's_sign": {"agree": 4, "disagree": 0}, "on_each_pair's_order": {"agree": 5, "disagree": 0, "too_close_to_tell": 1}, "mean_difference": 0.405, "mean_absolute_difference_as_percent_of_the_mean_size": 4.1, "mean_absolute_difference_in_changes_between_members_as_percent_of_their_mean_size": 8.8}, "HSE06 against r²SCAN+rVV10": {"on_each_member's_sign": {"agree": 4, "disagree": 0}, "on_each_pair's_order": {"agree": 5, "disagree": 0, "too_close_to_tell": 1}, "mean_difference": -0.04, "mean_absolute_difference_as_percent_of_the_mean_size": 0.4, "mean_absolute_difference_in_changes_between_members_as_percent_of_their_mean_size": 13.2}}}, {"quantity": "the wurtzite phase's e33, in C/m²", "methods_and_checks": ["DFT, for one domain at 0 K, from structures that the learned potential PET-MAD proposed. Each functional has its own relaxations. Against measurements, the constants e of stress-free cells in r²SCAN+rVV10 had errors of −13 to +24% (14 values) in AlN and its alloys."], "members": [{"member": "Y", "r²SCAN+rVV10": 1.56, "r²SCAN": 1.51, "PBEsol": 1.63, "LDA": 1.7, "HSE06": 1.58}, {"member": "La", "r²SCAN+rVV10": 1.47, "r²SCAN": 1.42, "PBEsol": 1.55, "LDA": 1.62, "HSE06": 1.48}, {"member": "Lu", "r²SCAN+rVV10": 1.56, "r²SCAN": 1.51, "PBEsol": 1.62, "LDA": 1.69, "HSE06": 1.58}, {"member": "Gd", "r²SCAN+rVV10": 1.52, "r²SCAN": 1.47, "PBEsol": 1.59, "LDA": 1.65, "HSE06": 1.53}], "agreement": {"margin": 0.015, "all methods": {"on_each_member's_sign": {"agree": 4, "disagree": 0}, "on_each_pair's_order": {"agree": 5, "disagree": 0, "too_close_to_tell": 1}}, "r²SCAN against r²SCAN+rVV10": {"on_each_member's_sign": {"agree": 4, "disagree": 0}, "on_each_pair's_order": {"agree": 5, "disagree": 0, "too_close_to_tell": 1}, "mean_difference": -0.05, "mean_absolute_difference_as_percent_of_the_mean_size": 3.3, "mean_absolute_difference_in_changes_between_members_as_percent_of_their_mean_size": 0.0}, "PBEsol against r²SCAN+rVV10": {"on_each_member's_sign": {"agree": 4, "disagree": 0}, "on_each_pair's_order": {"agree": 5, "disagree": 0, "too_close_to_tell": 1}, "mean_difference": 0.07, "mean_absolute_difference_as_percent_of_the_mean_size": 4.6, "mean_absolute_difference_in_changes_between_members_as_percent_of_their_mean_size": 19.4}, "LDA against r²SCAN+rVV10": {"on_each_member's_sign": {"agree": 4, "disagree": 0}, "on_each_pair's_order": {"agree": 5, "disagree": 0, "too_close_to_tell": 1}, "mean_difference": 0.137, "mean_absolute_difference_as_percent_of_the_mean_size": 9.0, "mean_absolute_difference_in_changes_between_members_as_percent_of_their_mean_size": 22.6}, "HSE06 against r²SCAN+rVV10": {"on_each_member's_sign": {"agree": 4, "disagree": 0}, "on_each_pair's_order": {"agree": 5, "disagree": 0, "too_close_to_tell": 1}, "mean_difference": 0.015, "mean_absolute_difference_as_percent_of_the_mean_size": 1.0, "mean_absolute_difference_in_changes_between_members_as_percent_of_their_mean_size": 12.9}}}, {"quantity": "the wurtzite phase's d33 with its plane clamped, in pm/V", "methods_and_checks": ["DFT, for one domain at 0 K, from structures that the learned potential PET-MAD proposed. Each functional has its own relaxations. Against measurements, the constants d of stress-free cells in r²SCAN+rVV10 had errors of −22 to +28% (9 values) in AlN and its alloys."], "members": [{"member": "Y", "r²SCAN+rVV10": 4.46, "r²SCAN": 4.33, "PBEsol": 5.05, "LDA": 5.01, "HSE06": 4.55}, {"member": "La", "r²SCAN+rVV10": 4.15, "r²SCAN": 4.02, "PBEsol": 4.74, "LDA": 4.7, "HSE06": 4.21}, {"member": "Lu", "r²SCAN+rVV10": 4.45, "r²SCAN": 4.32, "PBEsol": 5.0, "LDA": 4.96, "HSE06": 4.54}, {"member": "Gd", "r²SCAN+rVV10": 4.29, "r²SCAN": 4.17, "PBEsol": 4.87, "LDA": 4.83, "HSE06": 4.38}], "agreement": {"margin": 0.05, "all methods": {"on_each_member's_sign": {"agree": 4, "disagree": 0}, "on_each_pair's_order": {"agree": 5, "disagree": 0, "too_close_to_tell": 1}}, "r²SCAN against r²SCAN+rVV10": {"on_each_member's_sign": {"agree": 4, "disagree": 0}, "on_each_pair's_order": {"agree": 5, "disagree": 0, "too_close_to_tell": 1}, "mean_difference": -0.128, "mean_absolute_difference_as_percent_of_the_mean_size": 2.9, "mean_absolute_difference_in_changes_between_members_as_percent_of_their_mean_size": 2.8}, "PBEsol against r²SCAN+rVV10": {"on_each_member's_sign": {"agree": 4, "disagree": 0}, "on_each_pair's_order": {"agree": 5, "disagree": 0, "too_close_to_tell": 1}, "mean_difference": 0.577, "mean_absolute_difference_as_percent_of_the_mean_size": 13.3, "mean_absolute_difference_in_changes_between_members_as_percent_of_their_mean_size": 11.9}, "LDA against r²SCAN+rVV10": {"on_each_member's_sign": {"agree": 4, "disagree": 0}, "on_each_pair's_order": {"agree": 5, "disagree": 0, "too_close_to_tell": 1}, "mean_difference": 0.537, "mean_absolute_difference_as_percent_of_the_mean_size": 12.4, "mean_absolute_difference_in_changes_between_members_as_percent_of_their_mean_size": 11.9}, "HSE06 against r²SCAN+rVV10": {"on_each_member's_sign": {"agree": 4, "disagree": 0}, "on_each_pair's_order": {"agree": 5, "disagree": 0, "too_close_to_tell": 1}, "mean_difference": 0.0825, "mean_absolute_difference_as_percent_of_the_mean_size": 1.9, "mean_absolute_difference_in_changes_between_members_as_percent_of_their_mean_size": 8.3}}}, {"quantity": "the wurtzite phase's thickness coupling kt², in %", "methods_and_checks": ["DFT, for one domain at 0 K, from structures that the learned potential PET-MAD proposed. Each functional has its own relaxations. Against measurements, the coupling of stress-free cells in r²SCAN+rVV10 had errors of −4 to +94% (7 values) in AlN and its alloys."], "members": [{"member": "Y", "r²SCAN+rVV10": 7.4, "r²SCAN": 7.0, "PBEsol": 8.2, "LDA": 8.6, "HSE06": 7.7}, {"member": "La", "r²SCAN+rVV10": 6.3, "r²SCAN": 5.9, "PBEsol": 7.0, "LDA": 7.4, "HSE06": 6.5}, {"member": "Lu", "r²SCAN+rVV10": 7.5, "r²SCAN": 7.1, "PBEsol": 8.1, "LDA": 8.6, "HSE06": 7.7}, {"member": "Gd", "r²SCAN+rVV10": 7.0, "r²SCAN": 6.5, "PBEsol": 7.7, "LDA": 8.1, "HSE06": 7.2}], "agreement": {"margin": 0.15, "all methods": {"on_each_member's_sign": {"agree": 4, "disagree": 0}, "on_each_pair's_order": {"agree": 5, "disagree": 0, "too_close_to_tell": 1}}, "r²SCAN against r²SCAN+rVV10": {"on_each_member's_sign": {"agree": 4, "disagree": 0}, "on_each_pair's_order": {"agree": 5, "disagree": 0, "too_close_to_tell": 1}, "mean_difference": -0.425, "mean_absolute_difference_as_percent_of_the_mean_size": 6.0, "mean_absolute_difference_in_changes_between_members_as_percent_of_their_mean_size": 7.5}, "PBEsol against r²SCAN+rVV10": {"on_each_member's_sign": {"agree": 4, "disagree": 0}, "on_each_pair's_order": {"agree": 5, "disagree": 0, "too_close_to_tell": 1}, "mean_difference": 0.7, "mean_absolute_difference_as_percent_of_the_mean_size": 9.9, "mean_absolute_difference_in_changes_between_members_as_percent_of_their_mean_size": 15.0}, "LDA against r²SCAN+rVV10": {"on_each_member's_sign": {"agree": 4, "disagree": 0}, "on_each_pair's_order": {"agree": 5, "disagree": 0, "too_close_to_tell": 1}, "mean_difference": 1.12, "mean_absolute_difference_as_percent_of_the_mean_size": 16.0, "mean_absolute_difference_in_changes_between_members_as_percent_of_their_mean_size": 7.5}, "HSE06 against r²SCAN+rVV10": {"on_each_member's_sign": {"agree": 4, "disagree": 0}, "on_each_pair's_order": {"agree": 5, "disagree": 0, "too_close_to_tell": 1}, "mean_difference": 0.225, "mean_absolute_difference_as_percent_of_the_mean_size": 3.2, "mean_absolute_difference_in_changes_between_members_as_percent_of_their_mean_size": 7.5}}}, {"quantity": "the wurtzite phase's C33, in GPa", "methods_and_checks": ["DFT, for one domain at 0 K, from structures that the learned potential PET-MAD proposed. Each functional has its own relaxations. Against measurements, the stiffness of stress-free cells in r²SCAN+rVV10 had errors of −16 to +14% (19 values) in AlN and its alloys."], "members": [{"member": "Y", "r²SCAN+rVV10": 350.0, "r²SCAN": 350.0, "PBEsol": 323.0, "LDA": 338.0, "HSE06": 347.0}, {"member": "La", "r²SCAN+rVV10": 355.0, "r²SCAN": 354.0, "PBEsol": 328.0, "LDA": 344.0, "HSE06": 353.0}, {"member": "Lu", "r²SCAN+rVV10": 352.0, "r²SCAN": 351.0, "PBEsol": 325.0, "LDA": 340.0, "HSE06": 348.0}, {"member": "Gd", "r²SCAN+rVV10": 353.0, "r²SCAN": 352.0, "PBEsol": 326.0, "LDA": 342.0, "HSE06": 350.0}], "agreement": {"margin": 1.5, "all methods": {"on_each_member's_sign": {"agree": 4, "disagree": 0}, "on_each_pair's_order": {"agree": 4, "disagree": 0, "too_close_to_tell": 2}}, "r²SCAN against r²SCAN+rVV10": {"on_each_member's_sign": {"agree": 4, "disagree": 0}, "on_each_pair's_order": {"agree": 4, "disagree": 0, "too_close_to_tell": 2}, "mean_difference": -0.75, "mean_absolute_difference_as_percent_of_the_mean_size": 0.2, "mean_absolute_difference_in_changes_between_members_as_percent_of_their_mean_size": 18.8}, "PBEsol against r²SCAN+rVV10": {"on_each_member's_sign": {"agree": 4, "disagree": 0}, "on_each_pair's_order": {"agree": 5, "disagree": 0, "too_close_to_tell": 1}, "mean_difference": -27.0, "mean_absolute_difference_as_percent_of_the_mean_size": 7.7, "mean_absolute_difference_in_changes_between_members_as_percent_of_their_mean_size": 0.0}, "LDA against r²SCAN+rVV10": {"on_each_member's_sign": {"agree": 4, "disagree": 0}, "on_each_pair's_order": {"agree": 5, "disagree": 0, "too_close_to_tell": 1}, "mean_difference": -11.5, "mean_absolute_difference_as_percent_of_the_mean_size": 3.3, "mean_absolute_difference_in_changes_between_members_as_percent_of_their_mean_size": 25.0}, "HSE06 against r²SCAN+rVV10": {"on_each_member's_sign": {"agree": 4, "disagree": 0}, "on_each_pair's_order": {"agree": 4, "disagree": 0, "too_close_to_tell": 2}, "mean_difference": -3.0, "mean_absolute_difference_as_percent_of_the_mean_size": 0.9, "mean_absolute_difference_in_changes_between_members_as_percent_of_their_mean_size": 37.5}}}]}